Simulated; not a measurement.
{"formula": "Li4(OH)3Cl", "space_group": "P2_1/m", "property": "Seebeck coefficient against doping and temperature", "of": {"carriers": "holes"}, "method": {"name": "Boltzmann equation at a constant relaxation time, on r²SCAN's bands with spin–orbit coupling", "program": "The DFT code and BoltzTraP2 26.3.1", "known_error": "In our only tests with gaps over 1 eV in r²SCAN, on three oxides and TiCoSb, whose gaps reach 2.2 eV, it fell short of all 14 measured coefficients, typically by a third."}, "notes": ["BoltzTraP2 interpolated the bands from 133 k-points that symmetry leaves distinct, and misses further points near the edges by about 1 meV.", "Each mass is that of one parabolic band with as many holes and the same conductivity or Seebeck coefficient.", "The values without an axis are for grains of all orientations side by side. In so low a symmetry the axes are the conductivity's principal ones, which are found anew at each doping and temperature.", "While one sign of carrier conducts, the coefficient depends on how the relaxation time changes with energy, and not on its length. The second set of values has scattering in proportion to the density of states, which in doped crystals missed measurements by more, nearly always falling short, and sometimes had the wrong sign.", "Doping only moves the Fermi level in the static crystal's bands, which is crude at 10²¹ per cm³. Phonon drag and polarons are left out, and whether the crystal can be so doped or so heated isn't calculated.", "The remaining notes are on the crystal's structure and ground state.", "The gap in r²SCAN is typically 20 to 30% too narrow, by our tests."], "caution": "Some of these results are doubtful; see the notes after them.", "structure": {"cell": {"a": 5.345, "b": 7.342, "c": 6.177, "beta": 93.39}, "sites": [["Li", "2e", 0.0696, 0.25, 0.419], ["Li", "2e", 0.3933, 0.25, 0.1693], ["Li", "4f", 0.3516, 0.5162, 0.6435], ["O", "2e", 0.751, 0.25, 0.2483], ["O", "4f", 0.2864, 0.0499, 0.3443], ["H", "2e", 0.8361, 0.25, 0.115], ["H", "4f", 0.187, 0.5384, 0.2625], ["Cl", "2e", 0.1733, 0.25, 0.8207]], "relaxed_in": "r²SCAN", "starting_structure": "a calculated one from the Materials Project"}, "values": {"net_doping_per_cm3": [1e+18, 1e+19, 1e+20, 1e+21], "seebeck_coefficient_microvolt_per_K": {"300 K": [756, 558, 361, 179], "600 K": [839, 640, 442, 247], "900 K": [876, 678, 480, 282]}, "seebeck_coefficient_with_scattering_by_density_of_states_microvolt_per_K": {"300 K": [678, 480, 285, 116], "600 K": [796, 598, 401, 213], "900 K": [853, 654, 456, 262]}, "seebeck_coefficient_by_axis_microvolt_per_K": {"best conducting": {"300 K": [744, 546, 349, 164], "600 K": [814, 616, 417, 220], "900 K": [890, 691, 493, 294]}, "second": {"300 K": [778, 580, 384, 204], "600 K": [862, 663, 465, 269], "900 K": [850, 652, 453, 255]}, "third": {"300 K": [744, 546, 350, 166], "600 K": [861, 663, 466, 275], "900 K": [920, 722, 524, 329]}}, "conductivity_over_relaxation_time_1e18_per_ohm_m_s": {"300 K": [0.0025, 0.025, 0.25, 2.2], "600 K": [0.0017, 0.017, 0.17, 1.6], "900 K": [0.0013, 0.013, 0.13, 1.2]}, "conductivity_over_relaxation_time_by_axis_1e18_per_ohm_m_s": {"best conducting": {"300 K": [0.0042, 0.042, 0.42, 3.5], "600 K": [0.0024, 0.024, 0.24, 2.2], "900 K": [0.0018, 0.018, 0.18, 1.8]}, "second": {"300 K": [0.0026, 0.026, 0.26, 2.4], "600 K": [0.0021, 0.021, 0.21, 2.1], "900 K": [0.0017, 0.017, 0.16, 1.5]}, "third": {"300 K": [0.00073, 0.0073, 0.071, 0.59], "600 K": [0.00048, 0.0048, 0.048, 0.45], "900 K": [0.00044, 0.0044, 0.044, 0.44]}}, "fermi_level_below_the_valence_band_top_eV": {"300 K": [-0.17, -0.11, -0.05, 0.02], "600 K": [-0.4, -0.28, -0.16, -0.04], "900 K": [-0.65, -0.47, -0.29, -0.1]}, "conductivity_mass_in_electron_masses": {"300 K": [11, 11, 11, 13], "600 K": [17, 17, 17, 18], "900 K": [22, 22, 22, 23]}, "seebeck_mass_in_electron_masses": {"300 K": [7.6, 7.6, 7.7, 8.0], "600 K": [7.2, 7.2, 7.2, 7.1], "900 K": [6.5, 6.5, 6.5, 6.3]}, "highest_power_factor_over_relaxation_time_1e10_W_per_m_K2_s": {"300 K": 6.9, "600 K": 9.6, "900 K": 9.9}, "doping_at_that_power_factor_per_cm3": {"300 K": 1e+21, "600 K": 1e+21, "900 K": 1e+21}, "seebeck_coefficient_at_that_power_factor_microvolt_per_K": {"300 K": 179, "600 K": 247, "900 K": 282}, "gap_of_these_bands_eV": 5.38}, "ground_state": {"method": "r²SCAN", "program": "dft", "energy_above_hull_meV_per_atom": 0, "magnetic_order": "none"}, "notes_on_the_results": {"notes": ["The holes are so heavy that they may hop rather than move in bands, which the calculation assumes.", "The bands have a gap of 5.38 eV, against a gap of 5.38 eV without spin–orbit coupling.", "Within 0.3 eV of their top, the valence bands have maxima at Γ (one valley), at the zone-boundary point k = (0, 0.5, 0.5) (one valley, 0.09 eV lower), at Γ (one valley, 0.13 eV lower) and at the zone-boundary point k = (0, 0.5, 0) (one valley, 0.26 eV lower). Here k is in the reciprocal axes of the conventional cell. Valleys with a barrier of under 15 meV between them count as one.", "The highest power factor is sought among the dopings of 10¹⁷ to 10²¹ per cm³ that give the coefficient the carriers' own sign, and leave the Fermi level within 0.5 eV of the gap. At 300, 600 and 900 K it is still rising at one of those limits."]}, "run_times": {"this_property": ["r²SCAN+SOC single point with band energies, 3 runs (22 atoms, 45 k-points): from 14 s (bands at 53 k-points) to 17 s (bands at 64 k-points) on 16 vCPUs (AMD EPYC), summing to 46 s.", "BoltzTraP2, band interpolation and Boltzmann transport (22 atoms, 14 bands, 133 irreducible k-points): 6 s on 4 vCPUs (AMD EPYC).", "BoltzTraP2, band interpolation and search for valleys (22 atoms, 14 bands, 133 irreducible k-points): 3 s on 4 vCPUs (AMD EPYC).", "Together these used 13 vCPU-minutes."]}}